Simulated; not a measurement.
{"formula": "K3B6O10Br", "space_group": "R3m", "property": "second-order optical susceptibility", "method": {"name": "r²SCAN perturbation theory to third order, for the electrons at low frequency with the ions held", "program": "The DFT code, with our own scripts for the figures over directions", "known_error": "In our tests on 17 crystals with gaps over 1.5 eV in r²SCAN, a main entry was typically 15% from the one measured with infrared light and at worst 3 times it, in NaNO₂, and small entries were far rougher."}, "notes": ["The response has local fields but no excitons, and keeps r²SCAN's own gap, which is about 5.9 eV on its k-mesh, though a mesh can miss the band edges.", "d is half of χ⁽²⁾, in Voigt's notation with x along a and z along c. Symmetry, and Kleinman's at low frequency, gives the entries that aren't listed, and all change sign in the inverted crystal.", "A powder's d is Kurtz and Perry's root mean square over orientations, which ignores phase matching. The largest d is a size, without its sign.", "Miller's ratio is the powder's d over the cube of the mean linear susceptibility.", "A direction in square brackets is a lattice vector's.", "The remaining notes are on the crystal's structure and ground state.", "The gap in r²SCAN is typically 20 to 30% too narrow, by our tests."], "structure": {"cell": {"a": 10.114, "c": 8.859}, "sites": [["K", "9b", 0.1527, 0.8473, 0], ["B", "9b", 0.1501, 0.8499, 0.5538], ["B", "9b", 0.2461, 0.7539, 0.3359], ["O", "3a", 0, 0, 0.6624], ["O", "9b", 0.2222, 0.7778, 0.4928], ["O", "18c", 0.1002, 0.4328, 0.2572], ["Br", "3a", 0, 0, 0.2205]], "relaxed_in": "r²SCAN", "starting_structure": "a measured one from the Crystallography Open Database"}, "values": {"powder_d_pm_per_V": 0.79, "largest_d_with_pump_and_harmonic_polarised_alike_pm_per_V": 1.11, "light_polarised_for_that_d": "along [1 −1 0]", "d_pm_per_V": {"d22": 1.11, "d33": 0.48, "d31": -0.02}, "refractive_indices_for_light_polarised": {"across c": 1.594, "along c": 1.548}, "miller_ratio_pm_per_V": 0.239}, "ground_state": {"method": "r²SCAN", "program": "dft", "energy_above_hull_meV_per_atom": 0, "magnetic_order": "none"}, "run_times": {"this_property": ["r²SCAN DFPT Raman tensors and χ⁽²⁾ with their ground state (20 atoms, 3×3×3 k-mesh, further k-points of its own for the field's response): 47 s on 16 vCPUs (Intel Xeon)."]}}